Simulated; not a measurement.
{"formula": "Ca2AgAu3", "space_group": "Cm", "property": "Bader charges", "method": {"name": "r²SCAN, with Bader's analysis of the density", "program": "our DFT code", "known_error": "In our tests on over 100 crystals, our DFT code's and VASP's mean charges of an element differed by 0.01 e in the median, and by about 0.3 e at most, in perchlorates, where our DFT code's match a calculation with all the electrons."}, "notes": ["Sites are numbered by element in the order of the structure's list, and are given only where an element's atoms differ by 0.05 e or more.", "A Bader charge is not an oxidation state: in a salt it's usually smaller, and in an alloy it also counts how the atoms share the space.", "Our own script averages the atoms' charges, and gives any maximum of the density on a bond between two like atoms of a non-metal or metalloid to those atoms.", "Electrons between the atoms, as in an electride, count as an atom's unless the density has a maximum there.", "The values leave out spin–orbit coupling."], "structure": {"cell": {"a": 10.758, "b": 4.6, "c": 7.102, "beta": 129.96}, "sites": [["Ca", "2a", 0, 0, 0], ["Ca", "2a", 0.0885, 0, 0.5899], ["Ag", "2a", 0.3806, 0, 0.189], ["Au", "2a", 0.3831, 0, 0.5994], ["Au", "2a", 0.6996, 0, 0.406], ["Au", "2a", 0.7069, 0, 0.994]], "relaxed_in": "r²SCAN", "starting_structure": "a calculated one from the Open Quantum Materials Database"}, "values": {"mean_charges_e": {"Ca": 1.45, "Ag": -0.36, "Au": -0.85}, "charges_of_unlike_sites_e": {"Au1": -0.82, "Au2": -0.82, "Au3": -0.9}, "mean_basin_volumes_Å3": {"Ca": 14.1, "Ag": 23.3, "Au": 27.7}}, "ground_state": {"method": "r²SCAN", "program": "our DFT code", "energy_above_hull_meV_per_atom": 15, "magnetic_order": "none"}, "run_times": {"this_property": ["Our DFT code, r²SCAN single point with Bader charges (6 atoms, 648 k-points): 29 s on 4 vCPUs (AMD EPYC)."]}}